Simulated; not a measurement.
{"formula": "MgGe(BO3)2", "space_group": "R-3", "property": "refractive index and optical absorption", "method": {"name": "r²SCAN by independent particles, moved to HSE06's gap, without excitons, local fields, phonons or spin–orbit coupling", "program": "dft", "known_error": "In our tests on 54 crystals with direct gaps over 1.2 eV, it missed the refractive index measured below the gap by 3% on average, while Abbe numbers were about a quarter too high, and absorption near the edge was often only half the measured."}, "notes": ["The onsets share the error of HSE06's gap. In our tests on 19 crystals other than halides to which it gave over 6 eV, HSE06 missed the measured gap, mostly an edge of absorption, by 0.65 eV on average, and was usually too narrow.", "The remaining notes are on the crystal's structure and ground state.", "The gap in r²SCAN is typically 20 to 30% too narrow, by our tests."], "values": {"refractive_index_at_long_wavelengths": 1.74, "electronic_permittivity": 3.02, "refractive_index_at_589_nm": 1.75, "refractive_index_at_589_nm_by_polarisation": {"across c": 1.78, "along c": 1.7}, "birefringence_at_long_wavelengths": 0.082, "birefringence_at_589_nm": 0.085, "abbe_number": 74, "onset_of_direct_absorption_at_1_per_μm_eV": 6.75, "onset_above_band_gap_eV": 0.15, "onset_of_direct_absorption_at_10_per_μm_eV": 7.79, "direct_absorption_at_589_nm_per_μm": 0, "efficiency_of_an_ideal_solar_cell_0.5_μm_thick_by_direct_absorption_percent": 0.0}, "structure": {"cell": {"a": 4.573, "c": 14.405}, "sites": [["Mg", "3a", 0, 0, 0], ["Ge", "3b", 0, 0, 0.5], ["B", "6c", 0, 0, 0.2418], ["O", "18f", 0.0219, 0.3112, 0.2441]], "relaxed_in": "r²SCAN", "starting_structure": "a calculated one, made by putting other elements into a structure from the Materials Project or the Crystallography Open Database and relaxing it with the learned potential PET-OMat"}, "ground_state": {"method": "r²SCAN", "program": "dft", "energy_above_hull_meV_per_atom": 0, "magnetic_order": "none"}, "notes_on_the_results": {"notes": ["Every transition is moved up by 1.22 eV, which makes the least direct gap 6.75 eV, as in HSE06. The band gap in HSE06 is 6.60 eV, and without phonons nothing is absorbed between the two.", "The transition across r²SCAN's least direct gap, at Γ, is allowed: its Kane energy 2|p|²/m is 2.31 eV, as a mean over polarisations (3.5 across c and 0.00 along c). That is summed over the 2 transitions within about 0.03 eV of the lowest.", "Some polarisation reaches 1 per μm at 6.75 eV, and at 7.53 eV all of them do, a spread of 0.78 eV. By axis, it is first reached at 6.75 eV across c and 7.53 eV along c.", "Up to 14 eV, the mean ε₂, smoothed, has peaks of 1.8 at 8.8 eV, 3.6 at 10.3 eV and 4.1 at 13.7 eV."]}, "run_times": {"this_property": ["HSE06 single point with band energies (10 atoms, 4×4×4 k-mesh, bands at 2 k-points): 10 s on 16 vCPUs (AMD EPYC).", "r²SCAN single point with independent-particle optics, 2 runs (10 atoms, 200 k-points): 8 s (1 k-point for the optics, 18 empty bands) and 2.2 min (25 empty bands) on 4 vCPUs (AMD EPYC).", "Together these used 12 vCPU-minutes."]}}